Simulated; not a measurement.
{"material": "amorphous SiO₂/largely crystalline HfO₂ with an oxide layer of 75% Ba and 25% Ti", "family": "dipole layers between amorphous silica and largely crystalline hafnia", "design": {"dopant": "Ba", "codopant": "Ti", "share": 25}, "added_cations_1e14_per_cm2": {"Ba": 5.44, "Ti": 1.81}, "method": "Learned potentials made this structure. NEP89 quenched the two films, and PET-MAD relaxed them, and then, with every mass set to 25 u, melted the middle of the stack at 5000 K, held it at 3200 K for 4.5 ps, cooled it to 1400 K in 9 ps and then to 100 K, and relaxed it. r²SCAN at 500 eV (PAW, Γ point, dipole correction) then relaxed it for up to 12 steps, towards 0.12 eV/Å. Atoms tagged 0 stayed where the potentials put them, and those tagged 2 moved as one body. The undoped stacks' and crystalline oxides' values were calculated beforehand in the DFT code, with the same PAW files. A threshold shift is the vacuum step of a blank, which is the same stack with a layer of HfO₂, less this stack's.", "check_against_measurements": "This method missed its check: for six elements, differences between mean shifts were 0.32 V off, where 0.25 was allowed and predicting no change gives 0.44. That supports a large change's direction, and not its size. The other quantities are unchecked. No measured shift was compared for Ba. Measured with Ti alone, in other stacks: about +0.25 V for 1 nm of its oxide (Maeng et al., Applied Physics Letters 96, 082905, 2010).", "limits": "There is no silicon channel, gate metal or fixed charge, and the layer was put at the interface by hand. The potentials have no explicit long-range electrostatics. PET-MAD's energies favour large dipoles more than r²SCAN's do, so it probably exaggerates differences between layers. The slab's free faces can set its gap. The melt's height is fixed by an assumed volume for each oxide, which the added thickness mostly repeats.", "note": "This is one small glass. Its step scatters from glass to glass by 0.6 to 1.2 V, depending on the layer, so only the mean of many is a prediction. A state's shares are as the DFT code divides it among the atoms, and another division would give other shares.", "zero_of_the_shifts": "The blank only adds HfO₂ to HfO₂, which should shift nothing, yet its vacuum step lies 0.26 ± 0.05 V from that of the stack with no layer, for an unknown cause. So the zero of these shifts is unsure by about that much, and those from the blank were mostly more negative than the measured ones.", "threshold_shift_of_all_cells_V": {"mean": -1.033, "standard_error": 0.081, "cells": 127, "mean_from_the_stack_with_no_layer": -0.768}, "r2SCAN": {"vacuum_step_hafnia_less_silica_eV": -0.449, "slab_gap_eV": 3.538, "highest_filled_state_shares": {"O": 0.94, "Si": 0.02, "Hf": 0.0, "Ba": 0.03, "Ti": 0.01}, "lowest_empty_state_shares": {"O": 0.26, "Si": 0.01, "Hf": 0.02, "Ba": 0.02, "Ti": 0.68}, "threshold_shift_V": -0.89, "largest_force_left_eV_per_angstrom": 0.107, "dopants": {"Ba": {"effective_coordination_number": 5.27, "oxygen_bond_angstrom": 2.749, "share_of_its_oxygens_on_Si": 0.59, "share_of_its_oxygens_on_Hf": 0.41}, "Ti": {"effective_coordination_number": 3.82, "oxygen_bond_angstrom": 1.824, "share_of_its_oxygens_on_Si": 0.38, "share_of_its_oxygens_on_Hf": 0.38}}, "Si_O_Si_bridges": 42, "oxygens_on_one_Si": 12, "O_O_bonds": 0}, "structure_from_the_learned_potentials": {"cell_angstrom": [10.5, 10.5, 30.0], "elements": "O Si O O O O Si O O O Si O O O Si O O Si O Si O Si O O O Si O Si Si O Si Si O O O O Si O O O O O Si O O O O O Si Si Si Si O O O O O O O O Si O O Si Si Si O O Si O Si O Hf O O O Hf Hf Hf O O O Hf Hf O O O Hf Hf O O Hf O O O O Hf O O Hf Hf Hf O O O O O O Hf O Hf O O O O O Hf O Hf Hf O Hf O Hf O O O O O O Hf O Hf O O O O O Hf Hf O O O O Ba Ti Ti Ba O Ba O O Ba Ba O O Ba O O O O O", "tags": "101011110110010110111010100010111101110000100001001010100100000101101100222222211122122112121111122112221122211121212121212121212211221212111211111111111111111111", "positions_angstrom": [[6.524, 7.558, 11.639], [9.276, 6.598, 8.967], [1.597, 10.096, 10.757], [2.996, 5.014, 5.25], [7.567, 3.308, 14.721], [4.283, 7.81, 10.954], [1.125, 7.679, 17.338], [10.276, 0.054, 12.596], [1.563, 6.036, 6.98], [8.901, 6.324, 10.471], [1.334, 10.199, 12.41], [9.256, 2.443, 7.534], [2.486, 1.594, 8.974], [3.793, 0.951, 11.011], [8.118, 1.306, 7.423], [8.557, 0.231, 10.8], [2.377, 3.101, 11.24], [5.619, 5.34, 8.521], [6.37, 1.508, 11.33], [2.794, 0.336, 9.934], [1.401, 7.727, 18.991], [3.418, 9.474, 7.504], [4.457, 2.053, 13.074], [8.483, 7.932, 8.448], [6.892, 5.993, 14.426], [4.455, 5.193, 5.952], [5.246, 6.572, 5.59], [1.819, 4.564, 6.317], [5.559, 8.858, 11.31], [4.248, 5.209, 7.61], [5.655, 0.982, 12.695], [0.86, 3.422, 10.495], [8.694, 2.162, 12.676], [2.102, 1.049, 12.969], [0.328, 7.123, 8.913], [9.058, 1.08, 15.067], [9.513, 1.158, 11.707], [10.489, 2.069, 10.813], [0.644, 3.569, 8.821], [4.739, 2.2, 7.667], [10.146, 8.079, 6.539], [4.772, 8.794, 6.928], [5.289, 5.966, 14.351], [6.522, 4.073, 8.001], [7.016, 1.912, 6.389], [3.622, 9.763, 9.106], [6.17, 6.789, 8.048], [6.212, 9.701, 10.097], [5.922, 2.996, 6.91], [5.887, 7.631, 6.675], [7.092, 0.556, 10.226], [8.675, 8.676, 7.023], [5.245, 9.888, 12.528], [8.685, 10.321, 7.071], [0.446, 4.719, 11.29], [0.257, 4.085, 6.214], [2.465, 3.141, 6.838], [4.834, 5.802, 12.694], [2.119, 8.528, 7.357], [7.323, 1.287, 8.838], [10.026, 3.853, 7.667], [3.101, 0.407, 6.771], [5.366, 3.873, 5.65], [5.285, 6.508, 11.352], [0.922, 7.451, 7.42], [7.987, 1.913, 14.167], [6.696, 0.913, 13.934], [9.201, 5.213, 8.068], [3.139, 1.966, 12.102], [5.406, 5.428, 10.133], [3.167, 1.871, 7.518], [7.318, 8.254, 6.185], [9.656, 2.444, 23.221], [8.301, 9.448, 24.681], [3.05, 5.944, 24.691], [8.301, 5.943, 24.683], [9.669, 5.942, 23.214], [6.999, 4.191, 24.32], [9.668, 9.445, 23.212], [9.373, 5.955, 21.108], [4.129, 9.414, 21.034], [6.861, 5.923, 20.818], [1.754, 7.693, 24.321], [7.006, 7.694, 24.312], [1.599, 5.964, 20.788], [8.242, 0.708, 22.731], [5.851, 2.446, 24.749], [0.081, 2.469, 19.272], [7.961, 7.714, 20.626], [2.992, 4.186, 22.74], [9.235, 4.386, 19.11], [1.746, 0.696, 24.328], [9.362, 2.416, 20.942], [6.57, 7.745, 19.114], [4.129, 5.955, 21.041], [4.031, 0.762, 19.121], [5.339, 9.465, 19.334], [0.598, 2.444, 24.75], [5.521, 4.191, 22.936], [5.346, 2.433, 19.494], [2.69, 4.189, 20.594], [4.416, 5.944, 23.218], [0.273, 4.191, 22.938], [5.861, 5.949, 24.741], [4.041, 7.676, 19.04], [1.605, 9.423, 20.828], [3.005, 7.696, 22.737], [5.52, 0.698, 22.936], [4.404, 2.445, 23.228], [1.616, 2.472, 20.836], [2.66, 0.721, 20.605], [4.037, 4.121, 19.076], [5.862, 9.442, 24.742], [6.822, 2.416, 20.878], [5.531, 7.695, 22.924], [9.167, 0.415, 19.007], [6.999, 0.697, 24.32], [6.544, 4.122, 19.007], [4.416, 9.446, 23.22], [0.107, 9.487, 19.406], [3.042, 2.447, 24.709], [2.778, 7.692, 20.627], [8.243, 4.185, 22.732], [7.941, 4.196, 20.617], [0.609, 5.947, 24.745], [0.319, 6.278, 17.257], [3.05, 9.447, 24.692], [4.138, 2.46, 21.104], [0.272, 0.698, 22.937], [2.991, 0.708, 22.742], [5.401, 5.926, 19.358], [5.184, 9.242, 17.175], [1.748, 4.191, 24.327], [8.293, 2.446, 24.7], [9.38, 9.465, 21.1], [0.283, 7.694, 22.928], [6.53, 0.728, 18.937], [8.256, 7.696, 22.727], [7.945, 0.668, 20.593], [0.071, 5.911, 19.4], [6.825, 9.496, 20.83], [0.608, 9.441, 24.744], [1.272, 4.171, 19.007], [10.414, 3.951, 15.046], [8.006, 4.888, 16.574], [4.5, 7.593, 16.747], [10.431, 2.341, 15.716], [2.731, 10.223, 15.503], [0.332, 9.086, 17.163], [2.399, 4.436, 16.35], [4.792, 7.474, 14.948], [1.757, 8.891, 13.168], [7.989, 9.978, 16.86], [1.509, 6.996, 11.314], [9.841, 2.516, 17.412], [9.347, 7.713, 19.161], [8.515, 4.997, 12.609], [4.384, 4.864, 15.046], [5.382, 6.152, 17.324], [2.558, 7.634, 16.576], [1.206, 0.729, 19.089], [1.645, 1.871, 15.87]]}, "structure_after_r2SCAN": {"cell_angstrom": [10.5, 10.5, 30.0], "elements": "O Si O O O O Si O O O Si O O O Si O O Si O Si O Si O O O Si O Si Si O Si Si O O O O Si O O O O O Si O O O O O Si Si Si Si O O O O O O O O Si O O Si Si Si O O Si O Si O Hf O O O Hf Hf Hf O O O Hf Hf O O O Hf Hf O O Hf O O O O Hf O O Hf Hf Hf O O O O O O Hf O Hf O O O O O Hf O Hf Hf O Hf O Hf O O O O O O Hf O Hf O O O O O Hf Hf O O O O Ba Ti Ti Ba O Ba O O Ba Ba O O Ba O O O O O", "tags": "101011110110010110111010100010111101110000100001001010100100000101101100222222211122122112121111122112221122211121212121212121212211221212111211111111111111111111", "positions_angstrom": [[6.519, 7.51, 11.668], [9.276, 6.598, 8.967], [1.601, 10.13, 10.777], [2.996, 5.014, 5.25], [7.474, 3.359, 14.681], [4.329, 7.842, 10.87], [0.892, 7.951, 17.24], [10.288, 0.138, 12.63], [1.563, 6.036, 6.98], [8.852, 6.304, 10.45], [1.339, 10.255, 12.43], [9.256, 2.443, 7.534], [2.486, 1.594, 8.974], [3.804, 0.956, 11.01], [8.118, 1.306, 7.423], [8.622, 0.288, 10.785], [2.43, 3.131, 11.208], [5.619, 5.34, 8.521], [6.379, 1.494, 11.308], [2.8, 0.342, 9.938], [1.181, 8.011, 18.885], [3.418, 9.474, 7.504], [4.494, 2.06, 13.057], [8.483, 7.932, 8.448], [6.722, 6.059, 14.34], [4.455, 5.193, 5.952], [5.246, 6.572, 5.59], [1.819, 4.564, 6.317], [5.616, 8.839, 11.289], [4.248, 5.209, 7.61], [5.67, 0.971, 12.674], [0.906, 3.475, 10.493], [8.674, 2.244, 12.635], [2.118, 1.111, 12.966], [0.328, 7.123, 8.913], [9.073, 1.246, 15.036], [9.542, 1.232, 11.714], [10.536, 2.136, 10.845], [0.644, 3.569, 8.821], [4.739, 2.2, 7.667], [10.146, 8.079, 6.539], [4.772, 8.794, 6.928], [5.12, 6.007, 14.299], [6.522, 4.073, 8.001], [7.016, 1.912, 6.389], [3.622, 9.763, 9.106], [6.17, 6.789, 8.048], [6.312, 9.666, 10.091], [5.922, 2.996, 6.91], [5.887, 7.631, 6.675], [7.138, 0.553, 10.23], [8.675, 8.676, 7.023], [5.29, 9.875, 12.495], [8.685, 10.321, 7.071], [0.529, 4.802, 11.252], [0.257, 4.085, 6.214], [2.465, 3.141, 6.838], [4.633, 5.864, 12.642], [2.119, 8.528, 7.357], [7.323, 1.287, 8.838], [10.026, 3.853, 7.667], [3.101, 0.407, 6.771], [5.366, 3.873, 5.65], [5.254, 6.509, 11.336], [0.922, 7.451, 7.42], [7.962, 1.992, 14.117], [6.732, 0.916, 13.899], [9.201, 5.213, 8.068], [3.172, 1.999, 12.092], [5.385, 5.417, 10.127], [3.167, 1.871, 7.518], [7.318, 8.254, 6.185], [9.389, 2.726, 23.119], [8.034, 9.73, 24.58], [2.783, 6.226, 24.59], [8.033, 6.225, 24.581], [9.401, 6.224, 23.112], [6.732, 4.473, 24.218], [9.401, 9.727, 23.111], [9.119, 6.243, 20.994], [3.886, 9.697, 20.914], [6.612, 6.204, 20.715], [1.487, 7.975, 24.219], [6.738, 7.976, 24.211], [1.349, 6.254, 20.692], [7.975, 0.99, 22.629], [5.584, 2.728, 24.647], [-0.149, 2.728, 19.18], [7.726, 7.994, 20.516], [2.725, 4.468, 22.638], [9.003, 4.65, 19.023], [1.479, 0.978, 24.226], [9.108, 2.704, 20.848], [6.356, 8.015, 18.986], [3.875, 6.23, 20.937], [3.816, 1.026, 18.996], [5.114, 9.734, 19.222], [0.331, 2.726, 24.649], [5.254, 4.473, 22.834], [5.116, 2.702, 19.398], [2.442, 4.466, 20.497], [4.149, 6.226, 23.117], [0.005, 4.473, 22.836], [5.593, 6.231, 24.639], [3.824, 7.944, 18.936], [1.362, 9.7, 20.737], [2.738, 7.978, 22.635], [5.253, 0.98, 22.835], [4.137, 2.727, 23.126], [1.357, 2.738, 20.721], [2.441, 0.995, 20.496], [3.8, 4.396, 18.978], [5.594, 9.724, 24.641], [6.563, 2.69, 20.791], [5.264, 7.977, 22.823], [8.995, 0.779, 18.919], [6.732, 0.979, 24.218], [6.315, 4.387, 18.911], [4.148, 9.728, 23.119], [-0.106, 9.777, 19.327], [2.775, 2.729, 24.607], [2.544, 7.969, 20.525], [7.976, 4.467, 22.63], [7.7, 4.473, 20.524], [0.342, 6.229, 24.643], [0.084, 6.554, 17.162], [2.783, 9.729, 24.591], [3.877, 2.724, 20.988], [0.005, 0.98, 22.836], [2.724, 0.99, 22.64], [5.161, 6.201, 19.272], [4.96, 9.485, 17.036], [1.48, 4.473, 24.226], [8.025, 2.728, 24.598], [9.128, 9.765, 20.985], [0.016, 7.976, 22.826], [6.326, 1.007, 18.818], [7.989, 7.978, 22.625], [7.71, 0.96, 20.493], [-0.164, 6.181, 19.305], [6.582, 9.779, 20.703], [0.341, 9.723, 24.642], [1.04, 4.46, 18.925], [10.278, 4.24, 14.811], [7.734, 5.005, 16.541], [4.289, 7.818, 16.63], [10.334, 2.668, 15.597], [2.562, 10.536, 15.616], [0.118, 9.369, 17.066], [2.288, 4.722, 16.379], [4.573, 7.515, 14.854], [1.75, 8.955, 13.201], [7.852, 10.208, 16.796], [1.663, 7.026, 11.407], [9.716, 2.903, 17.267], [9.125, 8.019, 19.06], [8.615, 5.116, 12.721], [4.279, 4.864, 15.0], [5.132, 6.365, 17.234], [2.329, 7.896, 16.481], [1.02, 1.0, 18.962], [1.551, 2.242, 15.806]]}, "run_times": ["melt and quench of 2 cells with the learned potential PET-MAD, 64 runs (162 atoms): 2,388 to 5,431 s each on 4 vCPUs (AMD EPYC, Intel Xeon).", "r²SCAN relaxation, 127 runs (162 atoms): 102 to 823 s each on 16 vCPUs (AMD EPYC, Intel Xeon).", "HSE06 single point, 4 runs (162 atoms): 502 to 1,070 s each on 16 vCPUs (AMD EPYC, Intel Xeon)."]}